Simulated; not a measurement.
{"formula": "Co2MnGa", "space_group": "Fm-3m", "property": "surface energy and work function", "of": {"face": "(1 1 1)", "terminations": ["Mn, with Co at 0.82 Å beneath it as cut", "Co, with Ga at 0.82 Å beneath it as cut"]}, "method": {"name": "r²SCAN on a slab", "program": "dft", "known_error": "In our r²SCAN tests on four faces of Fe and Ni, work functions were 0.25 to 1.0 eV too low, and Fe's mean surface energy matched measurement; other magnets' are untested."}, "notes": ["The slab was started in the crystal's magnetic order, and no other was tried at the face.", "The surface stress is rough: in our test on one face of a metal, it went from 0.8 to 1.9 N/m with the mesh and the thickness.", "The moments are sizes, for each element's outermost atoms, however deep those lie. Each is within a sphere whose radius is about 0.4 of its atom's shortest bond, so a change in that bond at the face changes the value by that alone.", "The cut breaks 28.7 Co–Mn (2.46 Å), 21.5 Co–Co (2.84 Å), 21.5 Mn–Ga (2.84 Å) and 14.3 Co–Ga (2.46 Å) bonds per nm², for the two new faces together.", "The slab's two sides differ, so its energy and stress are their means, and any pair of numbers is in the order of the terminations.", "The slab is bare and stoichiometric. A learned potential (PET-OMat) chose its cut and starting positions, from which r²SCAN relaxed it, with its middle held. A reconstruction may have been missed, and no other thickness was tried.", "The remaining notes are on the crystal's structure and ground state.", "r²SCAN can give a metal moments that are too large, or that the real one lacks, and can choose the wrong order."], "values": {"mean_surface_energy_J_per_m2": 2.3, "work_function_eV": [3.83, 4.1], "mean_tensile_surface_stress_averaged_over_directions_N_per_m": -0.5, "outer_atoms_move_out_from_slab_middle_A": [{"Mn": 0.04}, {"Co": -0.12}], "moment_within_spheres_of_topmost_atoms_μB": [{"Mn": 3.93, "Co": 1.37}, {"Mn": 3.13, "Co": 1.87}], "their_moment_within_spheres_in_the_crystal_μB": [{"Mn": 2.95, "Co": 0.89}, {"Mn": 2.95, "Co": 0.89}]}, "structure": {"cell": {"a": 5.677}, "sites": [["Co", "8c", 0.25, 0.25, 0.25], ["Mn", "4a", 0, 0, 0], ["Ga", "4b", 0.5, 0.5, 0.5]], "relaxed_in": "r²SCAN", "starting_structure": "a calculated one from the Materials Project", "slab": {"atoms": 16, "thickness_A": 13.1, "surface_cell": {"a": 4.01, "b": 4.01, "gamma": 120.0}}}, "ground_state": {"method": "r²SCAN", "program": "dft", "energy_above_hull_meV_per_atom": 0, "magnetic_order": "ferromagnetic"}, "notes_on_the_results": {"notes": ["Another cut of this face gives 2.33 J/m², as the mean of its two sides.", "Another cut of this face gives 2.36 J/m²."]}, "run_times": {"this_property": ["The learned potential PET-OMat, first guess at the structure, which DFT may not use (4 atoms): 9 s on 4 vCPUs (Intel Xeon).", "The learned potential PET-OMat, screening and relaxations of candidate slabs, 3 runs (at most 96 atoms): from 20 s (1 face) to 51 s (7 faces) on 16 vCPUs (AMD EPYC), summing to 92 s.", "r²SCAN relaxation in a fixed cell, 5 runs (spin-polarised, cell with vacuum): from 1.8 min (16 atoms, 81 k-points, 4 steps) to 20 min (32 atoms, 54 k-points, 4 steps) on 16 vCPUs (AMD EPYC), summing to 46 min.", "r²SCAN single point, 6 runs (spin-polarised): from 1.8 min (16 atoms, 196 k-points, cell with vacuum) to 9.6 min (32 atoms, 112 k-points, cell with vacuum) on 16 vCPUs (AMD EPYC), summing to 26 min.", "r²SCAN single point, 3 runs (4 atoms, spin-polarised): from 2.5 min (3,920 k-points) to 5.0 min (4,620 k-points) on 4 vCPUs (AMD EPYC), summing to 10 min.", "Together these used 20 vCPU-hours.", "These runs were for 5 cuts of its faces together."]}}